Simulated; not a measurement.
{"formula": "C14H12CdN8S2", "space_group": "P-1", "property": "lattice thermal conductivity", "of": {"temperature_K": 600}, "method": {"name": "the phonons' Boltzmann equation with three-phonon, four-phonon and isotope scattering, and wave-like tunnelling between branches, on forces from r²SCAN+rVV10", "program": "The DFT code, phono3py 4.13 and FourPhonon 1.3, with our own scripts for the force constants", "known_error": "In our tests near 300 K, some in PBEsol, crystals that were too anharmonic for this method or had imaginary modes came out at 0.3 to 4 times the measured value."}, "notes": ["An element's sites are numbered in the order in which the structure lists them.", "Wavevectors q are in the reciprocal axes of the conventional cell.", "The remaining notes are on the crystal's structure and ground state.", "The gap in r²SCAN+rVV10 is typically 20 to 30% too narrow, by our tests."], "caution": "Some of these results are doubtful; see the notes after them.", "values": {"conductivity_W_per_m_K": null}, "structure": {"cell": {"a": 5.959, "b": 7.328, "c": 10.306, "alpha": 70.77, "beta": 81.74, "gamma": 84.43}, "sites": [["Cd", "1a", 0, 0, 0], ["C", "2i", 0.1018, 0.2002, 0.3646], ["C", "2i", 0.1175, 0.1133, 0.2612], ["C", "2i", 0.2196, 0.7328, 0.8048], ["C", "2i", 0.2319, 0.6452, 0.703], ["C", "2i", 0.2733, 0.2885, 0.5461], ["C", "2i", 0.2771, 0.162, 0.4589], ["C", "2i", 0.5009, 0.2249, 0.8837], ["N", "2i", 0.0433, 0.8532, 0.8223], ["N", "2i", 0.0735, 0.6778, 0.6187], ["N", "2i", 0.319, 0.1648, 0.9096], ["N", "2i", 0.4196, 0.0179, 0.4554], ["H", "2i", 0.1236, 0.2634, 0.6236], ["H", "2i", 0.2607, 0.016, 0.2471], ["H", "2i", 0.252, 0.4403, 0.4834], ["H", "2i", 0.35, 0.7057, 0.8732], ["H", "2i", 0.375, 0.5472, 0.6893], ["H", "2i", 0.4258, 0.2608, 0.5976], ["S", "2i", 0.2485, 0.6853, 0.1584]], "relaxed_in": "r²SCAN+rVV10", "starting_structure": "a measured one from the Crystallography Open Database"}, "ground_state": {"method": "r²SCAN+rVV10", "program": "dft", "energy_above_hull_meV_per_atom": 273, "magnetic_order": "none"}, "notes_on_the_results": {"notes": ["The conductivity isn't settled, since the calculation gives its phonons a mean width of 63.7% of their frequencies, counting none as over 100%, which is too wide for the method, whose limit is 8%. That width may be the method's error, since the crystal has stiff bonds, with phonons up to 3193 cm⁻¹, and where such bonds swing, as in a molecular ion, this method can overstate four-phonon scattering. Without four-phonon scattering, whose calculated rates are unsure once they are so high, the mean width would be 7.4%. The fitted force constants give no imaginary phonon.", "Much of the heat would pass by tunnelling between modes, which this method overestimates in a crystal of weakly bound layers, chains or molecules. The solution itself came to 3.39 W/(m K), as a mean over directions. That and the figures below may be far off, and count as no values. In our tests, crystals that were too anharmonic mostly came out at 0.4 to 0.9 times their measured conductivities, but CuI at 4 times. The force constants were fitted to the forces in 142 randomly displaced supercells, with Born charges found by perturbation theory with r²SCAN.", "By direction, the solution came to 4.98 W/(m K) along a, 2.50 along b and 2.74 along c, and its principal values are 2.05, 2.75 and 5.38. The lowest lies 28° from the normal to a and c. The lowest isn't settled, since much of it is tunnelling between modes, which this method overestimates across weakly bound layers or chains.", "The heat capacity is 2.40 MJ/(m³ K). In displacements as large as classical thermal motion's, the cubic forces are 19% of the harmonic ones. The strongest bonds set that figure, which says little of a loosely held atom. Over all the modes, most of which carry little heat, the phonons' widths are on average 63.7% of their frequencies, and would be 7.4% without four-phonon scattering. Four-phonon collisions make 85% of the scattering of those that carry the heat.", "Half of the heat is carried by phonons below 29 cm⁻¹, and nine tenths below 215, in a spectrum that reaches 3193 and whose widest gap runs from 2163 to 3025. Half is carried by free paths of over 0.38 nm, in modes that hold 0.35% of the heat capacity. Half is carried by phonons that are faster than 2.0 km/s, and half by those that live longer than 0.21 ps. These medians follow whichever modes still carry the heat, so more scattering can raise them.", "By frequency, in steps of 100 cm⁻¹ from zero, the shares of the heat are 87, 2, 0, 0, 4, 0 and 1%, with 4% above 700. By branch, counted from the lowest at each wavevector, the first 6 carry 27, 33, 19, 4, 1 and 1%, and the other 105 together 14%.", "These are the 8 modes with the largest shares of the heat on this mesh of 105 wavevectors, each with its number of equivalent wavevectors, its frequency, speed and lifetime, and their joint share: branch 2 at q = (0, 1/5, 0), ×2, 21 cm⁻¹, 2.0 km/s, 0.81 ps, 9.6%; branch 1 at q = (1/7, 0, 0), ×2, 14 cm⁻¹, 2.1 km/s, 0.77 ps, 7.7%; branch 3 at q = (0, 1/5, 0), ×2, 29 cm⁻¹, 2.4 km/s, 0.35 ps, 5.8%; branch 1 at q = (0, 1/5, 0), ×2, 18 cm⁻¹, 1.6 km/s, 0.57 ps, 4.4%; branch 3 at q = (1/7, 0, 0), ×2, 34 cm⁻¹, 3.7 km/s, 0.13 ps, 4.1%; branch 2 at q = (0, 0, 1/3), ×2, 26 cm⁻¹, 2.3 km/s, 0.18 ps, 3.4%; branch 2 at q = (1/7, 0, 1/3), ×2, 31 cm⁻¹, 2.2 km/s, 0.23 ps, 3.4%; branch 2 at q = (1/7, 0, 0), ×2, 18 cm⁻¹, 2.0 km/s, 0.30 ps, 2.9%. The modes nearest Γ also stand for the longer waves that the mesh misses, so their shares, and those of the lowest frequencies, depend on the mesh. The four-phonon rates are sampled at random, so the lifetime and share of a mode that is scattered mostly that way can be far off.", "It would be 6% higher without four-phonon scattering, the same with one isotope of each element, and the same by relaxation times, which treat every collision as resisting the flow. Tunnelling between modes gives 100% of it, or 3.4 W/(m K), which is left out of the shares of the heat above. In grains of 100 nm, whose walls scatter every phonon, it is 3.39 W/(m K), or 100% as much. That includes 3.4 W/(m K) of tunnelling, which was calculated again with the walls' scattering added to the modes' widths. Of the heat in those grains, tunnelling aside, half is carried below 29 cm⁻¹ and nine tenths below 280, and the lowest three branches carry 80%. Tunnelling isn't calculated again for the mean values without four-phonon scattering and with one isotope of each element, but is held at 3.4 W/(m K).", "By the fitted force constants, the lowest optical mode at Γ is 53 cm⁻¹, with 45% of its kinetic energy on N (29% on N3 and 16% on N1), 35% on C (14% on C7 and 11% on C2) and 16% on S; and the lowest mode of the waves that double the cell, at q = (1/2, 1/2, 1/2), is 18 cm⁻¹, moving the atoms mostly along c, with 35% of its kinetic energy on C, 27% on Cd, 24% on N and 11% on S. Under 40 cm⁻¹ the fit can be off by tens of cm⁻¹, and can hide a weak instability. A mode can be low because its atoms are heavy, so these shares needn't show which atom is held most loosely.", "At 600 K its phonons are strongly damped. Heat then also shifts their frequencies, which is left out, and can change the value by a third or more. The widths and the four-phonon share may be too high, and the conductivity too low, since the crystal has stiff bonds, with phonons up to 3193 cm⁻¹, and where such bonds swing, as in a molecular ion, this method can overstate four-phonon scattering. Hydrogen's zero-point motion is large, and its effect on the force constants is left out. In our test, r²SCAN gave LiH 1.5 times its measured conductivity, and NaH 3 times a pressed pellet's.", "In its harmonic spectrum, by frozen waves, a mode at Γ or on the zone's boundary is too soft, beside the calculation's noise, to be sure of its frequency or that it's real.", "The remaining notes are on the crystal's structure and ground state.", "Its volume ends 5% smaller than in the measured structure from which it began. The calculation leaves out thermal and zero-point expansion."]}, "run_times": {"this_property": ["Drawing of randomly displaced supercells: 9 s on 4 vCPUs (AMD EPYC).", "r²SCAN+rVV10 single point, 146 runs: from 5 s (111 atoms, 2 k-points) to 78 s (185 atoms, 6 k-points) on 16 vCPUs, summing to 40 min.", "r²SCAN DFPT permittivity and Born charges with their ground state (37 atoms, 45 k-points, further k-points of its own for the field's response): 32 s on 16 vCPUs (Intel Xeon).", "phono3py and FourPhonon, phonon Boltzmann transport with three-phonon scattering and randomly sampled four-phonon processes, after a fit of force constants to given forces (37 atoms, 105 three-phonon q-points): 35 min on 32 vCPUs (AMD EPYC).", "Together these used 30 vCPU-hours."]}}